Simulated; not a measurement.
{"formula": "BiScTeO6", "space_group": "P-31c", "property": "band gap", "method": {"name": "HSE06, without phonons or spin–orbit coupling, but for the values that name the coupling", "program": "dft", "known_error": "In our tests on 56 compounds of Tl, Pb or Bi, HSE06 without spin–orbit coupling missed the measured gap by 0.5 eV on average, and was usually too wide."}, "notes": ["The change that spin–orbit coupling makes to the gap is from HSE06 made self-consistent with it.", "In our tests on 16 gaps under 4 eV, HSE06 with the coupling was 0.2 eV narrower than measured on average, and it can be 1 eV narrower in an ionic crystal."], "values": {"band_gap_eV": 3.47, "gap_type": "direct", "valence_top_at": "Γ", "conduction_bottom_at": "Γ", "least_direct_gap_eV": 3.47, "band_gap_with_spin_orbit_eV": 3.1, "least_direct_gap_with_spin_orbit_eV": 3.1}, "structure": {"cell": {"a": 5.357, "c": 9.79}, "sites": [["Bi", "2b", 0, 0, 0], ["Sc", "2c", "1/3", "2/3", 0.25], ["Te", "2d", "2/3", "1/3", 0.25], ["O", "12i", 0.0244, 0.3778, 0.6401]], "relaxed_in": "r²SCAN", "starting_structure": "a calculated one from the Alexandria database"}, "ground_state": {"method": "r²SCAN", "program": "dft", "energy_above_hull_meV_per_atom": 24, "band_gap_eV": 2.63, "band_gap_with_spin_orbit_eV": 2.34, "magnetic_order": "none"}, "run_times": {"this_property": ["HSE06 single point with band energies (18 atoms, 48 k-points, bands at 2 k-points): 32 s on 16 vCPUs (AMD EPYC).", "HSE06 single point (18 atoms, 18 k-points): 14 s on 16 vCPUs (AMD EPYC).", "HSE06+SOC single point (18 atoms, 18 k-points): 70 s on 16 vCPUs (AMD EPYC).", "Together these used 31 vCPU-minutes."]}}